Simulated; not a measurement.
{"formula": "Cs2Mn3S4", "space_group": "Ibam", "property": "magnetocrystalline anisotropy and orbital moments", "method": {"name": "r²SCAN with spin–orbit coupling, in the projected form, by second variation, without the spins' canting", "program": "dft", "known_error": "On insulators with first-row d³ or high-spin d⁵ ions in our tests, it missed the measured anisotropy by up to 0.35 meV per magnetic atom. On eight of those in the DFT code, second variation missed by up to 0.13 meV, which was half of that crystal's measured value, and gave the wrong sign for one with a tiny anisotropy. r²SCAN has no unique form for spins that can tilt. On 60 random magnets with small cells, in the DFT code but with older PAW data and coarser k-meshes, the spin–orbit part in its multicollinear form, which we trust less, differed from the projected form's by a median of 21%, and had the other sign for 6."}, "notes": ["The anisotropy is for 0 K, and includes the dipolar energy. We haven't tested the orbital moments against measurements.", "The remaining notes are on the crystal's structure and ground state.", "Without a U, the gap in r²SCAN+rVV10 of a compound with moments on an open d shell can be several times too narrow.", "r²SCAN+rVV10 can choose the wrong magnetic order, or give one to a crystal that really has none."], "caution": "Some of these results are doubtful; see the notes after them.", "structure": {"cell": {"a": 5.802, "b": 11.371, "c": 14.058}, "sites": [["Cs", "8j", 0.2331, 0.3797, 0], ["Mn", "4a", 0, 0, 0.25], ["Mn", "8g", 0, 0.262, 0.25], ["S", "16k", 0.2263, 0.1329, 0.1543]], "relaxed_in": "r²SCAN+rVV10", "starting_structure": "a measured one from the Crystallography Open Database"}, "values": {"anisotropy_constant_MJ_per_m3": 0.15, "anisotropy_energy_meV_per_magnetic_atom": 0.073, "easy_axis": "c", "hard_axis": "b", "direction_is_clear_of_the_known_error": false, "orbital_moments_μB": {"spins along c": {"Mn1": 0.006, "Mn2": 0.006}, "spins along a": {"Mn1": 0.005, "Mn2": 0.006}}}, "ground_state": {"method": "r²SCAN+rVV10", "program": "dft", "energy_above_hull_meV_per_atom": 0, "magnetic_order": "antiferromagnetic"}, "notes_on_the_results": {"notes": ["In the calculated order, spins are opposed in all of the Mn2–Mn2 pairs at 2.91 Å and in all of the Mn1–Mn2 pairs at 2.98 Å. An element's sites are numbered as they come in the structure. The real crystal's pattern can be another.", "Spin–orbit coupling is added to the collinear state by second variation. In r²SCAN the spin moments within atomic spheres are Mn1 ±4.11, Mn2 ±3.98 μB. Without spin–orbit coupling, and on a rough k-mesh, the gap is about 2.3 eV.", "The easiest direction comes out as c. Spins along a cost 0.073 meV per magnetic atom more, and along b, the hardest, 0.083. The barrier between the first two is K = 0.152 MJ/m³. In our tests on insulators semilocal functionals have missed by as much as this K, so which direction is easiest is in some doubt.", "In meV per magnetic atom, the energy along a less that along c is made of +0.0358 from spin–orbit coupling in second variation and +0.0376 from the dipolar fields between the atoms (without a sample's shape). Half the change in each element's spin–orbit energy is Cs +0.0053, Mn +0.0233, S +0.0072. That splits what two elements cause together equally between them, and would add up to the first part if second order were exact.", "Orbital moments are means over a site's atoms, projected on orthogonalised (Löwdin) atomic orbitals, in second variation, and positive where parallel to the atom's spin.", "The dipolar part is summed over the spin density of the run without spin–orbit coupling. It leaves out each atom's field on itself, taking an atom to be all the points that lie nearest to it. With touching spheres as the atoms, it would be +0.0403 meV per magnetic atom, in place of +0.0376.", "In its projected form, r²SCAN sees the spin density only along the direction that is being tested, so a tilt of the spins away from that direction has no exchange field. Symmetry lets the spins cant when they lie along some of these directions. The projected form leaves out the energy of that canting, which can exceed the whole anisotropy, and reverse its sign. Second variation in the multicollinear form, which includes canting but can also give an ion a false anisotropy, above all one of spin ½, would make the whole energy along a less that along c +0.072 meV per magnetic atom, in place of +0.073.", "The finest k-mesh has 192 points, with a smearing of 0.05 eV. The directions are compared by their free energies at that smearing. The PAW data and the cutoff, of 528 eV, are the defaults of the DFT code.", "The remaining notes are on the crystal's structure and ground state.", "Only estimates put some other structures of this formula higher, so one may still be lower. They rest partly on a stored DFT result in the DFT code's r²SCAN, shifted by a fit to the scale of the DFT code's r²SCAN+rVV10, and partly on a structure that a learned potential relaxed, and DFT didn't."]}, "run_times": {"this_property": ["r²SCAN single point (18 atoms, 24 k-points, spin-polarised): 54 s on 4 vCPUs (Intel Xeon).", "NumPy and SciPy, dipolar sum over the spin density: 37 s on 4 vCPUs (Intel Xeon).", "r²SCAN single point with force-theorem magnetic anisotropy, continued from the converged state, 3 runs (18 atoms, 24 k-points, spin-polarised): from 3.0 min to 11 min (192-point k-mesh for the non-self-consistent bands) on 4 vCPUs (Intel Xeon), summing to 22 min.", "Together these used 96 vCPU-minutes."]}}